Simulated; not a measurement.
{"formula": "TaTe3", "space_group": "Cmcm", "property": "relaxed structure and formation energy", "method": {"name": "r²SCAN+rVV10", "program": "dft", "known_error": "On layered crystals in our tests, it missed measured formation enthalpies by 0.08 eV per atom and volumes by 1.9% on average. Its competing phases and elements may have used any of our builds. Put on one zero, their energies agreed within 0.13 meV per atom in nine of ten, but about one magnetic run in fifty ended in another state."}, "notes": ["A learned potential took the relaxation's first steps, and DFT finished it. No distortion of lower symmetry was looked for, except any that an order of spins or orbitals brings, so the crystal may be unstable against one.", "The values with spin–orbit coupling rest on a further run, with no atom moved. All the others leave it out.", "The hull is built from a list of measured and predicted phases of these elements, in the same method. Most of those were relaxed by a learned potential and then loosely by DFT, which in a few left the potential's cell as it was.", "In our tests the cohesive energies of 22 transition metals missed by 0.4 eV per atom on average, and a compound carries its elements' errors in proportion.", "The states at the Fermi level are averaged over about 0.1 eV.", "A label such as Te1 counts that element's sites, in the structure's order.", "The formation energy is relative to bcc Ta and trigonal Te."], "values": {"formation_energy_eV_per_atom": -0.332, "energy_above_hull_meV_per_atom": 15, "cohesive_energy_eV_per_atom": 4.29, "band_gap_eV": 0.0, "states_at_fermi_level_per_eV_per_atom": 0.43, "unenhanced_sommerfeld_coefficient_mJ_per_K2_per_mol_of_atoms": 1.02, "density_g_per_cm3": 8.71, "volume_Å3_per_atom": 26.87, "magnetic_order": "none", "formation_energy_with_spin_orbit_eV_per_atom": -0.331, "band_gap_with_spin_orbit_eV": 0.0, "states_at_fermi_level_with_spin_orbit_per_eV_per_atom": 0.43, "dimensions_of_bonding": 2, "is_polar": false, "nearest_neighbours_Å": {"Ta–Te": 2.79}, "neighbours": {"Ta": "8 Te (2 at 2.79, 4 at 2.87 and 2 at 3.01 Å) and 2 Ta at 3.64 Å", "Te1": "2 Ta at 2.79 Å (81° apart) and 4 Te at 3.43 Å", "Te2": "3 Ta (2 at 2.87 and 1 at 3.01 Å) and 5 Te (1 at 3.20, 2 at 3.43 and 2 at 3.48 Å)"}, "lowest_mixture_of_other_formulas": [{"formula": "TaTe4", "space_group": "P4/ncc", "share_of_atoms": 0.625, "formation_energy_eV_per_atom": -0.297, "structure_is_from": "the Materials Project"}, {"formula": "TaTe2", "space_group": "C2/m", "share_of_atoms": 0.375, "formation_energy_eV_per_atom": -0.428, "structure_is_from": "the Materials Project"}], "energy_above_that_mixture_meV_per_atom": 15}, "structure": {"cell": {"a": 3.641, "b": 13.544, "c": 8.717}, "sites": [["Ta", "4c", 0, 0.2378, 0.25], ["Te", "4c", 0, 0.5817, 0.25], ["Te", "8f", 0, 0.1491, 0.5663]], "relaxed_in": "r²SCAN+rVV10", "before_relaxation": {"source": "a calculated one from the Alexandria database", "space_group": "Cmcm", "cell": {"a": 3.655, "b": 13.9, "c": 8.734}, "sites": [["Ta", "4c", 0, 0.2379, 0.25], ["Te", "4c", 0, 0.5844, 0.25], ["Te", "8f", 0, 0.1502, 0.5651]]}}, "notes_on_the_results": {"notes": ["Through its 8 Te, Ta shares faces with 2 Ta, and edges with 4 Ta.", "The strongest bonds, judged by their lengths, form layers, and the shortest contact between those is Te–Te at 3.96 Å.", "Another structure of this formula, one built by analogy with a form of TaSe₃, in space group P2_1/m, lies 13 meV per atom below the crystal. That structure has a formation energy of −0.345 eV per atom and 27.6 Å³ per atom, and is listed with 16 atoms in its primitive cell. On its own mesh of k-points, that structure's gap is zero in r²SCAN+rVV10.", "No lower state came from starting with parallel or opposed spins."]}, "run_times": {"relaxation_and_ground_state": ["The learned potential PET-MAD, first guess at the structure, which DFT may not use (8 atoms): 12 s on 4 vCPUs (Intel Xeon).", "r²SCAN+rVV10 single point, 7 runs (8 atoms): from 10 s (144 k-points, light settings) to 21 s (144 k-points, spin-polarised, light settings) on 4 vCPUs (AMD EPYC), summing to 97 s.", "r²SCAN+rVV10 single point, 4 runs (16 atoms, spin-polarised, light settings): from 8 s to 12 s (both of those: 72 k-points) on 16 vCPUs (AMD EPYC), summing to 39 s.", "r²SCAN+rVV10 relaxation, 2 runs (8 atoms): 15 s (450 k-points, 5 steps) and 21 s (240 k-points, 8 steps) on 16 vCPUs (AMD EPYC).", "r²SCAN+rVV10 single point with band energies (8 atoms, 270 k-points, bands at 208 k-points): 13 s on 16 vCPUs (AMD EPYC).", "r²SCAN+rVV10 single point with density of states (8 atoms, 108 k-points, 864-point k-mesh for the density of states): 10 s on 16 vCPUs (AMD EPYC).", "r²SCAN+rVV10+SOC single point with density of states (8 atoms, 108 k-points, 864-point k-mesh for the density of states): 24 s on 16 vCPUs (AMD EPYC).", "Together these used 40 vCPU-minutes."]}}